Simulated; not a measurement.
{"formula": "Bi6Ti3TeO18", "space_group": "P1", "property": "point defect", "of": {"defect": "N on O's site", "site": ["O", "1a", 0.3895, 0.3635, 0.4119]}, "method": {"name": "HSE06 supercell at one k-point, with the atoms held where r²SCAN left them after a search in PBEsol, and corrected for its size", "program": "VASP 6.6.1, with our DFT code for the band gap and the permittivities, and pydefect 0.10.1 for the correction"}, "notes": ["Each charge's spin was chosen at a k-point that splits degenerate levels, and in PBEsol unless another came close there, so a higher one may be the true one. Only the nearest neighbours are listed, so longer bonds may be left out.", "In such a compound of Bi and Ti, HSE06's gap may be too wide as well as too narrow, and the levels' depths err with it."], "caution": "Some of these results are doubtful; see the notes after them.", "structure": {"cell": {"a": 5.355, "b": 5.39, "c": 13.001, "alpha": 90.06, "beta": 101.88, "gamma": 90.17}, "sites": [["Bi", "1a", 0, 0, 0], ["Bi", "1a", 0.069, 0.4882, 0.2043], ["Bi", "1a", 0.2771, 0.4822, 0.6084], ["Bi", "1a", 0.4698, 0.5054, 0.0008], ["Bi", "1a", 0.6044, -0.0001, 0.2019], ["Bi", "1a", 0.7654, 0.0079, 0.6141], ["Ti", "1a", 0.1909, 0.0474, 0.4177], ["Ti", "1a", 0.3586, 0.0377, 0.7761], ["Ti", "1a", 0.8703, 0.5439, 0.7802], ["Te", "1a", 0.6909, 0.5577, 0.4242], ["O", "1a", 0.0495, 0.0741, 0.2794], ["O", "1a", 0.0679, 0.281, 0.7287], ["O", "1a", 0.1135, 0.7778, 0.7322], ["O", "1a", 0.2752, 0.2644, 0.098], ["O", "1a", 0.287, 0.7645, 0.0971], ["O", "1a", 0.3372, 0.0809, 0.5824], ["O", "1a", 0.3895, 0.3635, 0.4119], ["O", "1a", 0.3886, 0.0427, 0.9122], ["O", "1a", 0.4837, 0.8557, 0.4077], ["O", "1a", 0.5686, 0.3401, 0.7514], ["O", "1a", 0.6441, 0.84, 0.7543], ["O", "1a", 0.6802, 0.5479, 0.2782], ["O", "1a", 0.6973, 0.5858, 0.5755], ["O", "1a", 0.7744, 0.2676, 0.0978], ["O", "1a", 0.7858, 0.7655, 0.0991], ["O", "1a", 0.9228, 0.287, 0.4628], ["O", "1a", 0.9734, 0.5407, 0.9157], ["O", "1a", 0.9861, 0.7785, 0.452]], "relaxed_in": "r²SCAN", "starting_structure": "a guess, made by putting other elements into another crystal's structure, and relaxing or resizing it with learned potentials"}, "values": {"host_band_gap_eV": 3.75, "stable_charges": [1, 0, -1], "transition_levels": [{"charges": "+1/0", "above_valence_band_eV": 1.21, "below_conduction_band_eV": 2.54}, {"charges": "0/-1", "above_valence_band_eV": 1.48, "below_conduction_band_eV": 2.27}]}, "ground_state": {"method": "r²SCAN", "program": "our DFT code", "energy_above_hull_meV_per_atom": 0, "magnetic_order": "none"}, "notes_on_the_results": {"notes": ["Charges from +1 to −1 were calculated, in a supercell of 112 atoms whose images lie 10.8 Å apart. There, at one mean-value k-point, away from Γ, VASP relaxed twelve defect structures with PBEsol, and then, with r²SCAN, the best at each charge that the defect held. A relaxation stops, often at its first step in the second functional, once it is predicted to gain under 4 meV more in the first or 8 meV in the second, and that gain is counted. One that runs out of steps may have up to 50 meV left. The size correction (after Kumagai and Oba) uses a static permittivity of 50 to 73 by axis. Of three sites it is on the one that is lowest at a charge of −1, by 0.07 and 0.31 eV in PBEsol. Its other charges were started only there, and on another site its levels may differ. Of the 18 sites that O has, only three were calculated.", "VASP then ran HSE06 on three of the defect's structures and on the perfect cell, with the atoms held. Those are the states that were stable in r²SCAN or might become so, and the hybrid hasn't tested any other charge. The valence-band top is the perfect cell's highest level, moved by r²SCAN's step from its k-point to the true top, and the gap of 3.7 eV is HSE06's by our DFT code. These values leave out spin–orbit coupling, which narrows the ground state's gap by 0.03 eV.", "As the Fermi level rises through the gap, the defect's charge goes from +1 to 0, then −1. (+1/0) lies 1.21 eV above the valence-band top and 2.54 eV below the conduction-band bottom. (0/−1) lies 1.48 eV above the valence-band top and 2.27 eV below the conduction-band bottom.", "Counting from the valence-band top, the study from r²SCAN's energies, in the same gap, has (+1/0) at 1.16 eV; (0/−1) at 1.47 eV.", "At a charge of −1, it has 1 Ti at 1.90 Å and 1 Te at 1.92 Å, where O had 1 Te at 1.90 Å and 1 Ti at 2.02 Å. At a charge of 0, with one unpaired electron and 70% of the atoms' spin on one N, it has 1 Te at 1.99 Å, 1 Ti at 2.08 Å and 1 Bi at 2.47 Å, where O had 1 Te at 1.90 Å and 1 Ti at 2.02 Å. At a charge of +1, with two unpaired electrons and 74% of the atoms' spin on one N, it has 1 Te at 2.05 Å and 1 Ti at 2.17 Å, where O had 1 Te at 1.90 Å and 1 Ti at 2.02 Å.", "The remaining notes are on the crystal's structure and ground state.", "Without spin–orbit coupling, a wide gap in r²SCAN of an oxide of Bi is typically within about 10% of the measured edge of absorption."], "on_the_method": {"known_error": "Only two deep acceptors' levels were checked, which were 0.06 and 0.13 eV deeper than measured."}}, "run_times": {"this_property": ["Our DFT code, r²SCAN single point (28 atoms, 30 k-points): 14 s on 16 vCPUs (AMD EPYC).", "Our DFT code, HSE06 single point with band energies (28 atoms, 30 k-points, bands at 5 k-points): 8.2 min on 16 vCPUs (AMD EPYC).", "Our DFT code, r²SCAN single point with band energies (28 atoms, 60 k-points, bands at 4 k-points): 24 s on 16 vCPUs (AMD EPYC).", "Our DFT code, r²SCAN DFPT Γ-point phonons, permittivity and Born charges with their ground state (28 atoms, 40 k-points, further k-points of its own for the field's response): 3.9 min on 16 vCPUs (AMD EPYC).", "Our DFT code, r²SCAN DFPT Γ-point phonons with their ground state (28 atoms, 168 k-points): 23 min on 16 vCPUs (AMD EPYC).", "pydefect, finite-size charge corrections, 13 runs: 2 to 3 s each on 4 vCPUs, summing to 36 s.", "Its runs, timed or not, include those on the perfect crystal, and the semilocal search for the defect's structures."]}}